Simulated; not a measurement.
{"formula": "La2Te4O11", "space_group": "C2/c", "property": "orbital make-up of the electronic states", "method": {"name": "r²SCAN, with Löwdin's projections of the states", "program": "our DFT code", "known_error": "In our tests on 61 crystals, our DFT code and VASP agreed within 0.05 eV on a centre and 1 point on a share nine times in ten, but another choice of orbitals often changes a share by 10 to 60% of itself, and typically moves a centre by 0.1 eV, or by 0.3 for an early metal's d and 0.7 for a metal's p."}, "notes": ["Our DFT code projects the states on free atoms' orbitals, made orthogonal by Löwdin's method, and our own script averages over energy, so counts and shares are approximate.", "A shell's centre is the mean energy of the middle 80% of its filled states, over all its element's atoms, and its marks are the means around their 10% and 90% points. Its count includes its share of the bonds, so a formally empty shell has one too.", "What a shell has below the lowest energy that is counted, as in the 2s bands of N, O and F, is left out, so its count can be short.", "Energies are from the valence-band top, and states are counted down to −12 eV, or −17 for Te 5s. A shell may have gaps between its marks, so its centre is a mean and needn't be a level. Weight in a distant band can pull a mark far out, and the centre too.", "The shares of the highest filled and the lowest empty state are means over any states that are degenerate with them. Those within 0.3 eV can differ, since a flatter band nearby can outweigh that state.", "The rest of the states lies in shells that aren't named, such as most elements' outer s, or in no orbital, as between the atoms. Most metals' empty p shells aren't projected on, so their neighbours' counts and shares take in part of that weight.", "The d shell of La is wide enough to take in part of the neighbours' states, so its weight in the filled states can be too high.", "The f shell of La is empty in the free atom, so its count is mixed in from other states, and its weight in the filled states depends much on the projection.", "r²SCAN puts the empty f levels of La too low, so their share of the lowest empty states can be too high.", "These states are calculated without spin–orbit coupling, which would split Te 5p.", "The remaining notes are on the crystal's structure and ground state.", "The gap in r²SCAN is typically 20 to 30% too narrow, by our tests."], "values": {"filled_shells": {"La 5d": {"electrons_per_atom": 1.1, "centre_eV": -3.05, "lower_mark_eV": -5.6, "upper_mark_eV": -1.2}, "La 4f": {"electrons_per_atom": 0.2, "centre_eV": -2.02, "lower_mark_eV": -4.8, "upper_mark_eV": -0.6}, "Te 5s": {"electrons_per_atom": 1.3, "centre_eV": -8.0, "lower_mark_eV": -10.4, "upper_mark_eV": -0.8}, "Te 5p": {"electrons_per_atom": 1.9, "centre_eV": -4.06, "lower_mark_eV": -5.9, "upper_mark_eV": -1.2}, "O 2p": {"electrons_per_atom": 4.9, "centre_eV": -2.36, "lower_mark_eV": -5.3, "upper_mark_eV": -0.8}}, "shares_within_0.3_eV_of_the_valence_band_top_percent": {"O 2p": 71, "Te 5s": 13, "Te 5p": 10, "La 5d": 2, "La 4f": 1, "the rest": 3}, "shares_within_0.3_eV_of_the_conduction_band_bottom_percent": {"Te 5p": 50, "O 2p": 20, "La 5d": 7, "La 4f": 4, "Te 5s": 3, "the rest": 16}, "shares_of_the_highest_filled_state_percent": {"O 2p": 74, "Te 5s": 13, "Te 5p": 9, "La 4f": 1, "the rest": 3}, "shares_of_the_lowest_empty_state_percent": {"Te 5p": 49, "O 2p": 19, "La 5d": 9, "Te 5s": 5, "La 4f": 3, "the rest": 14}}, "structure": {"cell": {"a": 12.864, "b": 5.318, "c": 16.556, "beta": 105.32}, "sites": [["La", "8f", 0.1184, 0.2453, 0.038], ["Te", "8f", 0.1177, 0.2278, 0.7019], ["Te", "8f", 0.1324, 0.2203, 0.3723], ["O", "4e", 0, 0.651, 0.25], ["O", "8f", 0.0261, 0.0968, 0.6026], ["O", "8f", 0.075, 0.3754, 0.4527], ["O", "8f", 0.1443, 0.4508, 0.1717], ["O", "8f", 0.2066, 0.0389, 0.9411], ["O", "8f", 0.2513, 0.4281, 0.3722]], "relaxed_in": "r²SCAN", "starting_structure": "a measured one from the Crystallography Open Database"}, "ground_state": {"method": "r²SCAN", "program": "our DFT code", "energy_above_hull_meV_per_atom": 0, "magnetic_order": "none"}, "run_times": {"this_property": ["Our DFT code, r²SCAN single point with density of states (34 atoms, 5×5×5 k-mesh, 12×12×12 k-mesh for the density of states): 5.2 min on 16 vCPUs (AMD EPYC)."]}}